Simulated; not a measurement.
{"formula": "Sr2CaZn", "space_group": "I4/mmm", "property": "Bader charges", "method": {"name": "r²SCAN, with Bader's analysis of the density", "program": "our DFT code", "known_error": "In our tests on over 100 crystals, our DFT code's and VASP's mean charges of an element differed by 0.01 e in the median, and by about 0.3 e at most, in perchlorates, where our DFT code's match a calculation with all the electrons."}, "notes": ["Sites are numbered by element in the order of the structure's list, and are given only where an element's atoms differ by 0.05 e or more.", "A Bader charge is not an oxidation state: in a salt it's usually smaller, and in an alloy it also counts how the atoms share the space.", "Our own script averages the atoms' charges, and gives any maximum of the density on a bond between two like atoms of a non-metal or metalloid to those atoms.", "Electrons between the atoms, as in an electride, count as an atom's unless the density has a maximum there."], "structure": {"cell": {"a": 5.529, "c": 20.378}, "sites": [["Sr", "4c", 0, 0.5, 0], ["Sr", "4e", 0, 0, 0.1594], ["Ca", "4e", 0, 0, 0.3362], ["Zn", "4d", 0, 0.5, 0.25]], "relaxed_in": "r²SCAN", "starting_structure": "a calculated one from the Alexandria database"}, "values": {"mean_charges_e": {"Sr": 0.71, "Ca": 0.51, "Zn": -1.88}, "charges_of_unlike_sites_e": {"Sr1": 0.35, "Sr2": 1.07}, "mean_basin_volumes_Å3": {"Sr": 35.7, "Ca": 35.1, "Zn": 48.1}, "electrons_outside_the_atoms_per_formula_unit": 0.05}, "ground_state": {"method": "r²SCAN", "program": "our DFT code", "energy_above_hull_meV_per_atom": 45, "magnetic_order": "none"}, "notes_on_the_results": {"notes": ["The density has maxima away from the nuclei, whose 0.05 electrons per formula unit belong to no atom."]}, "run_times": {"this_property": ["Our DFT code, r²SCAN single point with Bader charges (8 atoms, 392 k-points): 50 s on 4 vCPUs (Intel Xeon)."]}}